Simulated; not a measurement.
{"formula": "MgCoBO4", "space_group": "Pnma", "property": "point defect", "of": {"defect": "Co vacancy"}, "method": {"name": "HSE06 supercell at one k-point, with the atoms held where r²SCAN left them after a search in PBEsol, and corrected for its size", "program": "VASP 6.6.1, with our DFT code for the band gap and the permittivities, and pydefect 0.10.1 for the correction"}, "notes": ["Charges from +1 to −3 were calculated, in a supercell of 112 atoms whose images lie 10.3 Å apart. There, at one mean-value k-point, away from Γ, VASP relaxed 33 defect structures with PBEsol, and then, with r²SCAN, the best at each charge that the defect held. A relaxation stops, often at its first step in the second functional, once it is predicted to gain under 4 meV more in the first or 8 meV in the second, and that gain is counted. One that runs out of steps may have up to 50 meV left. The size correction (after Kumagai and Oba) uses a static permittivity of 6.6 to 9.0 by axis.", "VASP then ran HSE06 on six of the defect's structures and on the perfect cell, with the atoms held. Those are the states that were stable in r²SCAN or might become so, and the hybrid hasn't tested any other charge. The valence-band top is the perfect cell's highest level, moved by r²SCAN's step from its k-point to the true top, and the gap of 4.4 eV is HSE06's by our DFT code.", "The host's Co may turn high-spin beside a defect, which wasn't sought, so lower states may have been missed.", "The remaining notes are on the crystal's structure and ground state.", "The gap in r²SCAN is typically 20 to 30% too narrow, by our tests."], "caution": "Some of these results are doubtful; see the notes after them.", "structure": {"cell": {"a": 9.837, "b": 5.682, "c": 4.319}, "sites": [["Mg", "4c", 0.2264, 0.25, 0.4898], ["Co", "4a", 0, 0, 0], ["B", "4c", 0.414, 0.25, 0.9151], ["O", "4c", 0.0532, 0.25, 0.7426], ["O", "4c", 0.4173, 0.25, 0.2526], ["O", "8d", 0.1501, 0.5398, 0.2782]], "relaxed_in": "r²SCAN", "starting_structure": "a guess, made by putting other elements into another crystal's structure, and relaxing or resizing it with learned potentials"}, "values": {"stable_charges": null, "transition_levels": null}, "ground_state": {"method": "r²SCAN", "program": "our DFT code", "energy_above_hull_meV_per_atom": 0, "magnetic_order": "none"}, "notes_on_the_results": {"notes": ["Its levels in HSE06 aren't settled, since not every run finished soundly.", "Counting from the valence-band top, the study from r²SCAN's energies, in the same gap, has (+1/0) at 1.33 eV; (0/−1) at 1.59 eV; (−1/−2) at 2.40 eV; (−2/−3) at 3.64 eV.", "These further numbers aren't settled. By HSE06's own states, at +1, 0, −2 and −3, (0/−2) lies 2.07 eV below the conduction-band bottom, and (−2/−3) lies 1.42 eV below the conduction-band bottom."], "on_the_method": {"known_error": "This sort of defect wasn't checked systematically, but donors' levels deeper than 0.1 eV were 0.3 eV from measured ones on average, and anion vacancies' 0.5 eV."}}, "run_times": {"this_property": ["Our DFT code, r²SCAN single point (28 atoms, 40 k-points): 10 s on 4 vCPUs (Intel Xeon).", "Our DFT code, HSE06 single point with band energies (28 atoms, 48 k-points, bands at 2 k-points): 2.0 min on 16 vCPUs (Intel Xeon).", "Our DFT code, r²SCAN single point with band energies (28 atoms, 105 k-points, bands at 4 k-points): 15 s on 4 vCPUs (Intel Xeon).", "Our DFT code, r²SCAN DFPT Γ-point phonons, permittivity and Born charges with their ground state (28 atoms, 60 k-points, further k-points of its own for the field's response): 1.7 min on 16 vCPUs (Intel Xeon).", "pydefect, finite-size charge corrections, 44 runs: 1 to 6 s each on 4 vCPUs, summing to 2.0 min.", "Its runs, timed or not, include those on the perfect crystal, and the semilocal search for the defect's structures."]}}